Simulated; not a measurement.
{"formula": "CrRuAs", "space_group": "P-62m", "property": "relaxed structure and formation energy", "method": {"name": "r²SCAN", "program": "dft", "known_error": "On magnetic metals in our tests, it missed measured formation enthalpies by 0.08 eV per atom and volumes by 2% on average. Its competing phases and elements may have used any of our builds. Put on one zero, their energies agreed within 0.13 meV per atom in nine of ten, but about one magnetic run in fifty ended in another state."}, "notes": ["A learned potential took the relaxation's first steps, and DFT finished it. No distortion of lower symmetry was looked for, except any that an order of spins or orbitals brings, so the crystal may be unstable against one.", "The hull is built from a list of measured and predicted phases of these elements, in the same method. Most of those were relaxed by a learned potential and then loosely by DFT, which in a few left the potential's cell as it was.", "In our tests the cohesive energies of 22 transition metals missed by 0.4 eV per atom on average, and a compound carries its elements' errors in proportion.", "The states at the Fermi level are averaged over about 0.1 eV.", "A label such as As1 counts that element's sites, in the structure's order.", "r²SCAN puts the magnetic metals Cr, Fe and Co too low in energy beside many of their compounds, so one that has been made can seem unstable, most of all where that element is among its competing phases. In our tests, the formation energies of CoSb, Co₂P, Zr₂Co, HfCo₂, FeGe, FeSi and Cr₃Si lay about 0.1 to 0.2 eV per atom above measured ones, but those of Pt's alloys with Cr or Fe (CrPt₃, FePt, FePt₃ and Fe₃Pt) lay about as far below.", "r²SCAN can give a metal moments that are too large, or that the real one lacks, and can choose the wrong order.", "r²SCAN's large moments on Cr made several metals' volumes over 5% too large in our tests."], "caution": "Some of these results are doubtful; see the notes after them.", "values": {"formation_energy_eV_per_atom": -0.271, "energy_above_hull_meV_per_atom": 30, "cohesive_energy_eV_per_atom": 4.49, "band_gap_eV": 0.0, "states_at_fermi_level_per_eV_per_atom": 0.5, "unenhanced_sommerfeld_coefficient_mJ_per_K2_per_mol_of_atoms": 1.19, "density_g_per_cm3": 8.57, "volume_Å3_per_atom": 14.72, "magnetic_order": "antiferromagnetic", "kind_of_order_is_decided_in_this_method": true, "net_moment_μB_per_formula_unit": 0.0, "dimensions_of_bonding": 3, "is_polar": false, "nearest_neighbours_Å": {"Ru–As": 2.43, "Cr–As": 2.6}, "neighbours": {"Cr": "5 As (1 at 2.60 and 4 at 2.69 Å) and 6 Ru (2 at 2.86 and 4 at 2.94 Å)", "Ru": "4 As (2 at 2.43 and 2 at 2.48 Å), 2 Ru at 2.83 Å and 6 Cr (2 at 2.86 and 4 at 2.94 Å) [RuAs₄ tetrahedron, angles 97 to 115°]", "As1": "6 Ru at 2.48 Å and 3 Cr at 2.60 Å [AsRu₆Cr₃ tricapped trigonal prism]", "As2": "3 Ru at 2.43 Å and 6 Cr at 2.69 Å"}, "shortest_distances_of_other_pairs_Å": {"Cr–Cr": 3.37}, "lowest_mixture_of_other_formulas": [{"formula": "CrAs", "space_group": "P6_3/mmc", "share_of_atoms": 0.667, "formation_energy_eV_per_atom": -0.404, "structure_is_from": "the Materials Project"}, {"formula": "Ru", "share_of_atoms": 0.333}], "energy_above_that_mixture_meV_per_atom": -2}, "structure": {"cell": {"a": 6.412, "c": 3.721}, "sites": [["Cr", "3f", 0.4062, 0, 0], ["Ru", "3g", 0.7449, 0, 0.5], ["As", "1a", 0, 0, 0], ["As", "2d", "1/3", "2/3", 0.5]], "relaxed_in": "r²SCAN", "before_relaxation": {"source": "a calculated one from the Open Quantum Materials Database", "space_group": "P-62m", "cell": {"a": 6.474, "c": 3.663}, "sites": [["Cr", "3f", 0.4045, 0, 0], ["Ru", "3g", 0.7461, 0, 0.5], ["As", "1a", 0, 0, 0], ["As", "2d", "1/3", "2/3", 0.5]]}}, "notes_on_the_results": {"notes": ["Through its 5 As, Cr shares edges with 6 Cr and 6 Ru, and corners with 10 Cr (Cr–As–Cr 120 to 138°) and 6 Ru. Through its 4 As, Ru shares edges with 6 Cr and 2 Ru, and corners with 6 Cr and 10 Ru (Ru–As–Ru 97 to 141°).", "The formation energy is relative to antiferromagnetic bcc Cr, hcp Ru and black As (not its usual form).", "The crystal lies 30 meV per atom above another structure of this formula, one from the Materials Project in space group Pnma. That structure has a formation energy of −0.300 eV per atom and 14.8 Å³ per atom, and is listed with 12 atoms in its primitive cell. On its own mesh of k-points, that structure's gap is zero in r²SCAN (a full calculation may find another magnetic order, and a gap that differs by about 1 eV).", "The relaxed crystal is itself among the listed phases, one built by analogy with a form of MnRuAs.", "A non-collinear magnetic order, of which none was calculated, is likely to be lower.", "In its magnetic order, a distortion shifts atoms by up to 0.04 Å, which is averaged out in the structure that is given."]}, "run_times": {"relaxation_and_ground_state": ["The learned potential PET-OMat, first guess at the structure, which DFT may not use (9 atoms): 9 s on 4 vCPUs (AMD EPYC).", "r²SCAN single point, 5 runs (9 atoms, spin-polarised): from 19 s (112 k-points) to 53 s (896 k-points) on 4 vCPUs (AMD EPYC), summing to 2.7 min.", "r²SCAN single point, 10 runs (spin-polarised): from 13 s (18 atoms, 198 k-points, light settings) to 65 s (18 atoms, 448 k-points) on 16 vCPUs (AMD EPYC), summing to 5.0 min.", "r²SCAN relaxation, 7 runs (spin-polarised): from 26 s (9 atoms, 360 k-points, 7 steps) to 1.7 min (18 atoms, 144 k-points, 7 steps) on 16 vCPUs (AMD EPYC), summing to 7.2 min.", "r²SCAN single point with band energies (18 atoms, 448 k-points, bands at 154 k-points, spin-polarised): 2.2 min on 16 vCPUs (AMD EPYC).", "Together these used 4.0 vCPU-hours."]}}